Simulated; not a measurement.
{"formula": "Y2O2(CN2)", "space_group": "P-3m1", "property": "quasiparticle band gap", "method": {"name": "G₀W₀ from r²SCAN, without phonons or spin–orbit coupling, but for the values that name the coupling", "program": "dft", "known_error": "In our tests on 25 oxides such as SnO₂, CaO and LaAlO₃, G₀W₀ from r²SCAN missed 12 measured band gaps by 0.4 eV on average, either way, and lay 0.3 above 13 edges of absorption."}, "notes": ["For the gap with spin–orbit coupling, each band edge is moved as the coupling moves it in r²SCAN.", "Excitons absorb light below this gap: by some tens of meV in a covalent semiconductor, by up to several tenths of an eV in an oxide, and by 1 to 4 eV where molecular ions or separate groups, such as NO₂⁻ or VO₄³⁻, hold them.", "The DFT code gives the quasiparticle levels, and our own scripts extrapolate them in plane waves and k-points and interpolate them onto a denser mesh of k-points.", "Coordinates of k are in the reciprocal axes of the conventional cell."], "values": {"band_gap_eV": 5.92, "gap_type": "indirect, but nearly direct", "valence_top_at": "near k = (0.09, 0, 0.07)", "conduction_bottom_at": "Γ", "least_direct_gap_eV": 5.95, "least_direct_gap_at": "Γ", "numerical_error_eV": 0.07, "quasiparticle_weight_at_valence_top": 0.79, "quasiparticle_weight_at_conduction_bottom": 0.85, "gap_between_the_same_states_in_r²SCAN_eV": 4.38, "gap_between_the_same_states_with_bare_exchange_eV": 11.9, "band_gap_with_spin_orbit_eV": 5.92, "least_direct_gap_with_spin_orbit_eV": 5.94}, "structure": {"cell": {"a": 3.708, "c": 8.18}, "sites": [["Y", "2d", "1/3", "2/3", 0.3226], ["C", "1a", 0, 0, 0], ["O", "2d", "1/3", "2/3", 0.6033], ["N", "2c", 0, 0, 0.15]], "relaxed_in": "r²SCAN", "starting_structure": "a calculated one from the Materials Project"}, "ground_state": {"method": "r²SCAN", "program": "dft", "energy_above_hull_meV_per_atom": 0, "band_gap_eV": 4.37, "magnetic_order": "none"}, "notes_on_the_results": {"notes": ["At their nearest, the two edges' k-points lie 0.19 Å⁻¹ apart.", "Other k-points, in another valley or along a flat band, lie so near an edge in energy that whether the gap is direct is too close to tell. Taken at face value, the valence band is 0.03 eV lower at A than at a point near k = (0.09, 0, 0.07).", "On 108 k-points, with the screening and the empty bands cut off at 100 eV, G₀W₀'s gap is an unconverged 5.40 eV. Extrapolating the mesh, from 54 and 108 points, changes that by 0.00 eV. Extrapolating the basis, by runs with harder PAW files and cutoffs of up to 400 eV on a coarser mesh, and by a remainder that is fitted to higher cutoffs in small cells, changes it by +0.52 eV. An edge lies between the mesh's points, where the correction is interpolated. The numerical error is about ±0.07 eV, mostly from the basis.", "Spin–orbit coupling changes r²SCAN's gap by under 0.02 eV."]}, "run_times": {"this_property": ["G₀W₀@r²SCAN quasiparticle energies with their ground state, 5 runs (7 atoms): from 7 s (9 k-points, 245 bands, 100 eV screening cutoff) to 43 s (108 k-points, 245 bands, 100 eV screening cutoff) on 4 vCPUs (AMD EPYC), summing to 1.8 min.", "G₀W₀@r²SCAN quasiparticle energies with their ground state (7 atoms, 9 k-points, 1,793 bands, 400 eV screening cutoff): 25 s on 16 vCPUs (AMD EPYC).", "r²SCAN single point with band energies, 2 runs (7 atoms, 108 k-points): 5 s (bands at 23 k-points) and 5 s (bands at 1 k-point) on 4 vCPUs (AMD EPYC).", "r²SCAN+SOC single point with band energies (7 atoms, 108 k-points, with a search for the band edges over many further k-points): 8 s on 16 vCPUs (AMD EPYC).", "Together these used 17 vCPU-minutes."]}}